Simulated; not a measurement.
{"formula": "Sr3Ni6As2P4", "space_group": "Immm", "property": "electric field gradients and quadrupole couplings", "method": {"name": "r²SCAN", "program": "our DFT code", "known_error": "In our tests on 74 crystals, 83 quadrupole couplings of various elements lay typically 10% from the measured ones, and within 25% four times in five, though small ones can be far off."}, "notes": ["The gradients are for atoms at rest. Vzz is the tensor's principal value of largest size. A coupling is the size of eQVzz/h, for the isotope's tabulated quadrupole moment Q (Stone, IAEA, INDC(NDS)-0833, 2021). A site's number counts its element's sites in the structure's order."], "caution": "Some of these results are doubtful; see the notes after them.", "structure": {"cell": {"a": 3.939, "b": 11.121, "c": 11.849}, "sites": [["Sr", "2a", 0, 0, 0], ["Sr", "4i", 0, 0, 0.326], ["Ni", "4h", 0, 0.2544, 0.5], ["Ni", "8l", 0, 0.2474, 0.1739], ["As", "4g", 0, 0.3574, 0], ["P", "8l", 0, 0.3469, 0.3359]], "relaxed_in": "r²SCAN", "starting_structure": "a calculated one, made by putting other elements into a structure from the Materials Project or the Crystallography Open Database and relaxing it with the learned potential PET-OMat"}, "values": {"sites": {"Sr1": {"Vzz_1e21_V_per_m2": -1.4, "asymmetry": 0.67, "isotope": "87Sr", "quadrupole_coupling_size_MHz": 10.3, "highest_NQR_line_MHz": 1.66}, "Sr2": {"Vzz_1e21_V_per_m2": -1.04, "asymmetry": 0.36, "isotope": "87Sr", "quadrupole_coupling_size_MHz": 7.68, "highest_NQR_line_MHz": 1.27}, "Ni1": {"Vzz_1e21_V_per_m2": 1.64, "asymmetry": 0.77, "isotope": "61Ni", "quadrupole_coupling_size_MHz": 6.44, "highest_NQR_line_MHz": 3.52}, "Ni2": {"Vzz_1e21_V_per_m2": 1.71, "asymmetry": 0.3, "isotope": "61Ni", "quadrupole_coupling_size_MHz": 6.71, "highest_NQR_line_MHz": 3.4}, "As": {"Vzz_1e21_V_per_m2": 8.2, "asymmetry": 0.21, "Vzz_axis": "along b", "isotope": "75As", "quadrupole_coupling_size_MHz": 61.7, "highest_NQR_line_MHz": 31.1}, "P": {"Vzz_1e21_V_per_m2": 1.65, "asymmetry": 0.07}}}, "ground_state": {"method": "r²SCAN", "program": "our DFT code", "energy_above_hull_meV_per_atom": 50, "magnetic_order": "none"}, "notes_on_the_results": {"notes": ["By Löwdin's projections, As's p orbital along the axis of Vzz holds 1.19 electrons, and the two across it 1.32 each on average. These counts move charge from anions to cations, so they compare only between sites with like neighbours, and to about 0.03 electron. In our tests an imbalance of under 0.2 electron followed the gradient poorly.", "The gradient at Ni1 and Ni2 is less sure than the known error says. In our repeats of gradients over 0.3 × 10²¹ V/m² that passed our other checks, our DFT code's and VASP's sizes differed by over a quarter at 17 of 48 sites of Ni and 12 of 44 of Ir, against 4% of all others.", "At Sr1, Sr2, Ni1, Ni2 and P, a coarser mesh of k-points may change the gradient by up to a quarter, or by 0.04 × 10²¹ V/m² where it is small."]}, "run_times": {"this_property": ["Our DFT code, r²SCAN single point with electric field gradients, 2 runs (15 atoms): 18 s (324 k-points) and 34 s (768 k-points) on 16 vCPUs (AMD EPYC).", "Our DFT code, r²SCAN single point (15 atoms, 324 k-points): 21 s on 16 vCPUs (AMD EPYC).", "Together these used 19 vCPU-minutes."]}}